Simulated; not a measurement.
{"formula": "Sc3AsS2", "space_group": "P-3m1", "property": "barrier to an atom's migration", "of": {"atom": "S", "mechanism": "vacancy", "path": "the easiest"}, "method": {"name": "r²SCAN in a supercell, on paths from nudged elastic bands in the learned potential PET-MAD", "program": "The DFT code, with UPET 0.3.1 and ASE 3.30 for the paths", "known_error": ""}, "notes": ["The barrier is the least energy, above the lowest form of one isolated vacancy, at which the hops that were found join into an endless path. The energy to make the vacancy, its binding to other defects, and zero-point motion are left out.", "The supercell has 54 atoms and repeats every 11.2 Å, with the crystal's lattice held. The vacancy is neutral, since the crystal is a metal.", "The potential's own figures and the size corrections come from structures that the learned potential PET-MAD relaxed and DFT didn't. The potential was trained on r²SCAN.", "Each energy has its own size correction, for the strain between the defect and its periodic copies, which the potential finds in a cell of 324 atoms.", "Fixed settings of the search for hops, unless a run says otherwise: BFGS relaxes the defect's forms to 0.015 eV/Å or for 150 steps, whichever comes first. Each hop is first relaxed halfway along, in up to 5 of the roomiest ways past the atoms in between. Only hops that may bear on a barrier, and a few more, get a band, by one of those ways. Another way gets one only if its middle lies below that band's top, so a lower way can be missed. A band starts with 5 to 9 images between its ends, and has springs of 1 eV/Å² and the improved tangent. FIRE moves it to 0.3 eV/Å or for 25 steps, and then, with its top image climbing and looser limits for the others, to 0.04 eV/Å or for 80 steps. A band that passes a resting place is split there. A top image that hasn't settled is then moved on its own, by BFGS. A hop is given up if its ends relax to other places, if over 0.12 eV/Å is left on its top image, or if an atom jumps over 2.2 Å between images. In a larger cell BFGS relaxes each form and saddle to 0.01 eV/Å or for 110 steps, with a saddle kept from moving along its unstable mode, or along its band if none is found. It counts as lost there if its fastest atom's distance to one of its 4 nearest neighbours changes by over 0.3 Å. Any band still running 120 minutes into the search is stopped, and so is any relaxation at 180 minutes.", "Fixed settings of the denser bands in PET-MAD: up to 12 hops that still have no saddle, and may decide the easiest path or the barrier that was asked for, get such bands from two starts, and keep the lower. Those have 7 to 35 images between their ends, whatever number the run has set, and springs of 5 eV/Å². FIRE moves them whole for up to 250 steps, and only then do their top images climb, by BFGS. They are given up 220 minutes into the search, and in this potential the search's other two limits on time are 180 minutes longer than usual.", "Fixed settings of DFT's correction of a hop: it takes up to 10 quasi-Newton steps, which start from the potential's force constants and move no atom over 0.2 Å. They end once the next is predicted to change the energy by under 0.02 eV, or 0.06 after the last that is allowed, and that change is added. A saddle whose first forces reach 0.15 eV/Å (rms) is also tested by a step off it, if any step is left."], "caution": "Some of these results are doubtful; see the notes after them.", "structure": {"cell": {"a": 3.751, "c": 9.17}, "sites": [["Sc", "1a", 0, 0, 0], ["Sc", "2d", "1/3", "2/3", 0.3289], ["As", "1b", 0, 0, 0.5], ["S", "2d", "1/3", "2/3", 0.838]], "relaxed_in": "r²SCAN", "starting_structure": "a calculated one from the Open Quantum Materials Database"}, "values": {"barrier_eV": 2.7, "path_crosses_the_crystal": "in the ab plane", "hops_calculated_in_DFT": [{"between": "two S sites", "length_Å": 3.68, "direction": "along ⟨1 −1 1⟩", "saddle_above_the_lowest_form_eV": 2.7}, {"between": "two S sites", "length_Å": 3.75, "direction": "along a", "saddle_above_the_lowest_form_eV": 2.85}], "neighbours_of_the_moving_atom": {"at_the_limiting_saddle": "2 Sc at 2.33 Å, 4 more Sc at 2.91 to 3.04 Å and 4 S at 3.29 Å", "nearest_other_atom_there": "Sc at 4.20 Å", "nearest_Sc_there_had_they_not_moved": "1.88 Å", "nearest_Sc_when_it_is_on_its_lattice_site": "6 at 2.64 Å"}, "size_correction_in_the_barrier_eV": -0.08, "by_the_learned_potential_alone": {"barrier_eV": 2.62, "energies_along_the_limiting_hop_without_size_correction_eV": [0.01, 0.48, 1.57, 2.42, 2.7, 2.45, 1.62, 0.49, 0.0], "limiting_hop_bows_by_Å": 0.0}}, "ground_state": {"method": "r²SCAN", "program": "dft", "energy_above_hull_meV_per_atom": 13, "magnetic_order": "none"}, "notes_on_the_results": {"notes": ["On the potential's vacancy and saddle, r²SCAN found forces of 0.11 eV/Å (rms). Relaxing them in r²SCAN moved atoms by up to 0.09 Å. That took 1 step for the vacancy and 1 step for the saddle.", "No barrier is given for all three directions, since S's sites don't join up in all three directions by hops of up to 6.3 Å, the longest that the search follows.", "In the supercell the potential has 2.70 eV for the saddle that limits its own easiest path, and on the same structures, with no atom moved, a second potential, PET-OMat, has 2.40 eV.", "The search follows a limited number of forms and hops, and can miss a lower path. Of 3 candidate hops, 2 were followed to a saddle.", "The remaining notes are on the crystal's structure and ground state.", "Another structure of this formula, one from Alexandria in space group Immm, lies 7 meV per atom below the crystal."]}, "run_times": {"this_property": ["The learned potential PET-MAD, relaxations and nudged elastic bands for a vacancy's hops, then single points of the smaller cell in PET-OMat (53 atoms, at least 2 paths, minima and saddles relaxed again with 323 atoms): 3.0 min on 16 vCPUs (AMD EPYC).", "The learned potential PET-MAD, finite-difference Hessian to precondition DFT's steps, 3 runs (53 atoms): 49 to 54 s each on 4 vCPUs (AMD EPYC), summing to 2.6 min.", "r²SCAN single point, 6 runs (53 atoms, 4×4×4 k-mesh): 37 to 77 s each on 16 vCPUs, summing to 5.5 min.", "Together these used 2.4 vCPU-hours."]}}